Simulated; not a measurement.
{"formula": "(NH4)2VO(P2O7)", "space_group": "P4bm", "property": "dielectric response", "method": {"name": "r²SCAN+U+rVV10 (U = 1 eV on V) finite displacements for the vibrations and the Born charges, by forces and Berry phases, and HSE06 perturbation theory for the electronic permittivity, at 0 K, in its magnetic order", "program": "dft", "known_error": "In our tests of this method on magnetic insulators in which HSE06 gave a value, most of them with a U, the electronic permittivity was typically 5% from the measured one (12 crystals, whose mean errors reached 10%), and the static one typically 7% (15, many measured at room temperature, whose mean errors reached 21%), but no tested crystal was molecular or hydrogen-bonded or was made of layers or chains."}, "notes": ["Perturbation theory here doesn't take r²SCAN with spin, so the electronic permittivity is HSE06's, on the same structure.", "Harmonic stretches of bonds to H lie several per cent above the real ones.", "The indices and the reflectance, at normal incidence, hold well below the gap and above the vibrations, and the polarisability is by Clausius and Mossotti's relation. A single permittivity is a mean over directions, and the single index and the reflectance follow from the mean electronic permittivity. The principal indices are listed lowest first, and the birefringence is their spread.", "Tensors have x along a and y in the plane of a and b, and a Born tensor is that of the atom at its site's listed position, with a row for each direction of the field. An element's sites are numbered in the structure's order.", "The listed frequencies are harmonic, at Γ and transverse, with each degenerate set given once, and a negative one is imaginary. Stability away from Γ wasn't calculated.", "The remaining notes are on the crystal's structure and ground state.", "r²SCAN+U+rVV10 can choose the wrong magnetic order, or give one to a crystal that really has none.", "A U can give moments to a compound with one d electron that really has none, as it does the metal SrVO₃, and VO₂, whose ions really pair."], "structure": {"cell": {"a": 8.354, "c": 5.569}, "sites": [["N", "4c", 0.1687, 0.6687, 0], ["H", "4c", 0.1841, 0.6841, 0.1796], ["H", "4c", 0.2457, 0.7457, -0.0909], ["H", "8d", 0.0524, 0.6911, 0.9506], ["V", "2a", 0, 0, 0.4861], ["P", "4c", 0.3714, 0.8714, 0.4971], ["O", "2a", 0, 0, 0.7709], ["O", "2b", 0.5, 0, 0.3991], ["O", "4c", 0.3715, 0.8715, 0.7668], ["O", "8d", 0.076, 0.214, 0.3834]], "relaxed_in": "r²SCAN+U+rVV10 (U = 1 eV on V)", "starting_structure": "a calculated one from the Materials Project"}, "values": {"static_permittivity": null, "electronic_permittivity": 2.55, "ionic_permittivity": null, "refractive_index": 1.6, "principal_refractive_indices": [1.559, 1.618, 1.618], "birefringence": 0.059, "reflectance_below_the_gap": 0.053, "electronic_polarisability_Å3_per_formula_unit": 15.8, "static_permittivity_tensor": null, "electronic_permittivity_tensor": [[2.62, 0, 0], [0, 2.62, 0], [0, 0, 2.43]], "born_charges_e": [{"site": "N", "mean": -0.71, "tensor": [[-0.71, -0.22, 0.01], [-0.22, -0.71, 0.01], [0.02, 0.02, -0.7]]}, {"site": "H1", "mean": 0.43, "tensor": [[0.38, 0.02, 0.06], [0.02, 0.38, 0.06], [0.06, 0.06, 0.54]]}, {"site": "H2", "mean": 0.62, "tensor": [[0.64, 0.39, -0.33], [0.39, 0.64, -0.33], [-0.38, -0.38, 0.57]]}, {"site": "H3", "mean": 0.49, "tensor": [[0.7, 0.04, 0.24], [0.06, 0.3, 0.04], [0.29, 0.02, 0.48]]}, {"site": "V", "mean": 3.28, "tensor": [[3.78, 0.04, 0], [-0.04, 3.78, 0], [0, 0, 2.29]]}, {"site": "P", "mean": 3.7, "tensor": [[4.09, -0.08, 0.05], [-0.08, 4.09, 0.05], [0.05, 0.05, 2.9]]}, {"site": "O1", "mean": -1.0, "tensor": [[-0.7, 0, 0], [0, -0.7, 0], [0, 0, -1.6]]}, {"site": "O2", "mean": -1.94, "tensor": [[-2.37, -1.33, 0], [-1.33, -2.37, 0], [0, 0, -1.08]]}, {"site": "O3", "mean": -1.57, "tensor": [[-1.38, -0.05, 0.06], [-0.05, -1.38, 0.06], [0.07, 0.07, -1.96]]}, {"site": "O4", "mean": -1.81, "tensor": [[-1.35, -0.71, -0.02], [-0.69, -3.03, -0.24], [0.01, -0.08, -1.06]]}], "infrared_active_frequencies_cm-1": [-159, 89, 102, 133, 140, 156, 195, 202, 205, 221, 232, 250, 268, 281, 295, 336, 354, 369, 381, 389, 396, 434, 497, 522, 571, 582, 620, 691, 921, 1028, 1046, 1067, 1076, 1134, 1175, 1415, 1437, 1459, 1504, 1529, 1712, 1719, 1727, 3023, 3030, 3314, 3317, 3359, 3521, 3524], "permittivity_that_each_adds": null, "other_optical_frequencies_cm-1": [-192, -190, 83, 98, 120, 128, 178, 192, 193, 241, 252, 289, 304, 355, 356, 376, 413, 423, 458, 487, 513, 521, 609, 698, 1026, 1050, 1061, 1133, 1174, 1400, 1438, 1463, 1509, 1708, 1710, 1733, 3067, 3330, 3331, 3339, 3521], "highest_polar_longitudinal_frequency_cm-1": 3537}, "ground_state": {"method": "r²SCAN+U+rVV10", "program": "dft", "energy_above_hull_meV_per_atom": 14, "magnetic_order": "antiferromagnetic"}, "notes_on_the_results": {"notes": ["The static permittivity is too unsure to count as a result. A vibration at Γ is imaginary, at 192i cm⁻¹, so in r²SCAN+U+rVV10 the crystal would distort, unless zero-point motion or heat holds it. The ions' response holds only at a minimum. Moving the atoms along the vibration at 192i cm⁻¹ would lower the space group to P4. From the electrons and the real vibrations alone, the static permittivity would be 6.42 in the plane of a and b and 4.50 along c, with a mean of 5.78. That leaves out a polar vibration that came out imaginary or at zero, so a real crystal's value may be far higher for a field along that vibration's dipole.", "The lowest optical vibration's kinetic energy is 95% H, and the highest one's 93% H.", "By site, the lowest vibration's kinetic energy is 57% H3 and 38% H1.", "For comparison, the crystal was relaxed again and calculated wholly in PBEsol, with a U of 2.4 eV on V, without dispersion forces. Its volume there is 3.2% larger. Its gap on the k-mesh is then 2.55 eV. That gives a mean electronic permittivity of 2.73 and no firm static one, with the lowest vibration at 126i cm⁻¹. That relaxation, and any run in PBEsol with phonons or Berry phases, count in this record's times, but not in its values."]}, "run_times": {"this_property": ["r²SCAN+U+rVV10 finite-difference Γ-point phonons with their ground state (42 atoms, 54 k-points, spin-polarised): 35 min on 16 vCPUs (Intel Xeon).", "r²SCAN+U+rVV10 single point with Berry-phase polarisation, 42 runs (42 atoms, 96 k-points, spin-polarised): 21 s to 1.8 min each on 16 vCPUs, summing to 35 min.", "HSE06 single point (42 atoms, 16 k-points, spin-polarised): 2.2 min on 16 vCPUs (AMD EPYC).", "HSE06 DFPT permittivity and Born charges with their ground state (42 atoms, 16 k-points, further k-points of its own for the field's response, spin-polarised): 7.6 min on 32 vCPUs (Intel Xeon).", "PBEsol+U single point, 2 runs (42 atoms, 24 k-points, spin-polarised): 21 to 22 s each on 4 vCPUs (AMD EPYC).", "PBEsol+U search for the lowest filling of the orbitals (42 atoms, 8 k-points, spin-polarised, light settings): 13 s on 4 vCPUs (AMD EPYC).", "PBEsol+U relaxation, 2 runs (42 atoms, spin-polarised): 24 s (24 k-points, 9 steps) and 27 s (175 k-points, 2 steps) on 16 vCPUs (AMD EPYC).", "PBEsol+U single point with band energies, 3 runs (42 atoms, 175 k-points, spin-polarised): from 38 s (bands at 26 k-points) to 52 s (bands at 45 k-points) on 16 vCPUs (AMD EPYC), summing to 2.3 min.", "PBEsol+U DFPT Γ-point phonons, permittivity and Born charges with their ground state (42 atoms, 54 k-points, further k-points of its own for the field's response, spin-polarised): 3.1 min on 16 vCPUs (AMD EPYC).", "Together these used 25 vCPU-hours."]}}